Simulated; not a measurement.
{"formula": "Rb2BiPaO6", "space_group": "Fm-3m", "property": "orbital make-up of the electronic states", "method": {"name": "r²SCAN, with Löwdin's projections of the states", "program": "our DFT code", "known_error": "In our tests on 61 crystals, our DFT code and VASP agreed within 0.05 eV on a centre and 1 point on a share nine times in ten, but another choice of orbitals often changes a share by 10 to 60% of itself, and typically moves a centre by 0.1 eV, or by 0.3 for an early metal's d and 0.7 for a metal's p."}, "notes": ["Our DFT code projects the states on free atoms' orbitals, made orthogonal by Löwdin's method, and our own script averages over energy, so counts and shares are approximate.", "A shell's centre is the mean energy of the middle 80% of its filled states, over all its element's atoms, and its marks are the means around their 10% and 90% points. Its count includes its share of the bonds, so a formally empty shell has one too.", "What a shell has below the lowest energy that is counted, as in the 2s bands of N, O and F, is left out, so its count can be short.", "Energies are from the valence-band top, and states are counted down to −12 eV, or −17 for Rb 4p and Bi 6s. A shell may have gaps between its marks, so its centre is a mean and needn't be a level. Weight in a distant band can pull a mark far out, and the centre too.", "In reality the 5f states of Pa are much changed by spin–orbit coupling and by correlation, which are left out, so their figures are only a rough guide.", "The shares of the highest filled and the lowest empty state are means over any states that are degenerate with them. Those within 0.3 eV can differ, since a flatter band nearby can outweigh that state.", "The rest of the states lies in shells that aren't named, such as most elements' outer s, or in no orbital, as between the atoms. Most metals' empty p shells aren't projected on, so their neighbours' counts and shares take in part of that weight.", "The d shell of Pa is wide enough to take in part of the neighbours' states, so its weight in the filled states can be too high.", "These states are calculated without spin–orbit coupling, which would split Bi 6p and Rb 4p.", "The remaining notes are on the crystal's structure and ground state.", "Few compounds of Pa have been made, so a missing competing phase is likelier than usual.", "Where empty 5f levels set the gap, that in r²SCAN can be far narrower than a hybrid functional's, and we haven't tested it against measurement.", "With spin–orbit coupling a gap in r²SCAN is usually too narrow, so it needn't be nearer the real one than the gap without."], "values": {"filled_shells": {"Rb 4p": {"electrons_per_atom": 5.9, "centre_eV": -8.39, "lower_mark_eV": -8.5, "upper_mark_eV": -7.9}, "Bi 6s": {"electrons_per_atom": 1.1, "centre_eV": -8.34, "lower_mark_eV": -12.3, "upper_mark_eV": -7.2}, "Bi 6p": {"electrons_per_atom": 1.1, "centre_eV": -3.62, "lower_mark_eV": -4.7, "upper_mark_eV": -2.1}, "Pa 6d": {"electrons_per_atom": 1.7, "centre_eV": -2.49, "lower_mark_eV": -6.2, "upper_mark_eV": -1.6}, "Pa 5f": {"electrons_per_atom": 1.5, "centre_eV": -1.47, "lower_mark_eV": -3.2, "upper_mark_eV": -0.9}, "O 2p": {"electrons_per_atom": 4.8, "centre_eV": -1.48, "lower_mark_eV": -3.8, "upper_mark_eV": -0.2}}, "shares_within_0.3_eV_of_the_valence_band_top_percent": {"O 2p": 94, "Pa 5f": 1, "the rest": 5}, "shares_within_0.3_eV_of_the_conduction_band_bottom_percent": {"O 2p": 44, "Bi 6s": 27, "Pa 5f": 10, "Pa 6d": 7, "the rest": 12}, "shares_of_the_highest_filled_state_percent": {"O 2p": 99, "the rest": 1}, "shares_of_the_lowest_empty_state_percent": {"O 2p": 45, "Bi 6s": 31, "Pa 6d": 10, "the rest": 14}}, "structure": {"cell": {"a": 8.588}, "sites": [["Rb", "8c", 0.25, 0.25, 0.25], ["Bi", "4a", 0, 0, 0], ["Pa", "4b", 0.5, 0.5, 0.5], ["O", "24e", 0.2477, 0, 0]], "relaxed_in": "r²SCAN", "starting_structure": "a calculated one from the Alexandria database"}, "ground_state": {"method": "r²SCAN", "program": "our DFT code", "energy_above_hull_meV_per_atom": 0, "magnetic_order": "none"}, "notes_on_the_results": {"notes": ["The highest energy at which Rb 4p holds most of the states is −8.24 eV, with no empty range between that and the next filled states."]}, "run_times": {"this_property": ["Our DFT code, r²SCAN single point with density of states (10 atoms, 5×5×5 k-mesh, 11×11×11 k-mesh for the density of states): 5 s on 16 vCPUs (Intel Xeon)."]}}